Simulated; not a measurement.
{"formula": "Sr3Zn3In", "space_group": "C2/m", "property": "relaxed structure and formation energy", "method": {"name": "r²SCAN", "program": "dft", "known_error": "On alloys and other crystals with few anions or none in our tests, it missed measured formation enthalpies by 0.05 eV per atom and volumes by 1.5% on average. Its competing phases and elements may have used any of our builds. Put on one zero, their energies agreed within 0.13 meV per atom in nine of ten, but about one magnetic run in fifty ended in another state."}, "notes": ["The hull is built from a list of measured and predicted phases of these elements, in the same method. Most of those were relaxed by a learned potential and then loosely by DFT, which in a few left the potential's cell as it was.", "The states at the Fermi level are averaged over about 0.1 eV.", "A label such as Sr1 counts that element's sites, in the structure's order.", "The formation energy is relative to fcc Sr (ferromagnetic in r²SCAN, unlike the real metal; the moments lower that metal by about 8 meV per Sr atom), hcp Zn and tetragonal In."], "caution": "Some of these results are doubtful; see the notes after them.", "values": {"formation_energy_eV_per_atom": -0.298, "energy_above_hull_meV_per_atom": 32, "cohesive_energy_eV_per_atom": 2.04, "band_gap_eV": 0.0, "states_at_fermi_level_per_eV_per_atom": 0.63, "unenhanced_sommerfeld_coefficient_mJ_per_K2_per_mol_of_atoms": 1.48, "density_g_per_cm3": 4.63, "volume_Å3_per_atom": 29.39, "magnetic_order": "ferromagnetic", "kind_of_order_is_decided_in_this_method": false, "net_moment_μB_per_formula_unit": 0.37, "dimensions_of_bonding": 3, "is_polar": false, "nearest_neighbours_Å": {"Zn–Zn": 2.55, "Zn–In": 2.8, "Sr–Zn": 3.28}, "neighbours": {"Sr1": "7 Zn at 3.29 to 3.59 Å, 4 In (2 at 3.36, 1 at 3.41 and 1 at 3.44 Å) and 4 Sr (1 at 4.01, 1 at 4.08 and 2 at 4.12 Å)", "Sr2": "7 Zn at 3.28 to 3.51 Å and 6 Sr at 4.01 to 4.14 Å", "Sr3": "6 Zn at 3.32 to 3.50 Å, 2 In at 3.57 Å and 6 Sr at 4.07 to 4.12 Å", "Zn1": "1 Zn at 2.70 Å, 3 In (2 at 2.81 and 1 at 3.10 Å) and 6 Sr at 3.29 to 3.59 Å", "Zn2": "2 Zn at 2.55 and 2.61 Å (125° apart) and 7 Sr at 3.28 to 3.51 Å", "Zn3": "1 Zn at 2.55 Å, 1 In at 2.80 Å (Zn–Zn–In 125°) and 7 Sr at 3.32 to 3.54 Å", "In": "4 Zn (1 at 2.80, 2 at 2.81 and 1 at 3.10 Å) and 6 Sr at 3.36 to 3.57 Å"}, "lowest_mixture_of_other_formulas": [{"formula": "SrZn2", "space_group": "Imma", "share_of_atoms": 0.643, "formation_energy_eV_per_atom": -0.246, "structure_is_from": "the Materials Project"}, {"formula": "Sr3In2", "space_group": "C2/c", "share_of_atoms": 0.357, "formation_energy_eV_per_atom": -0.484, "structure_is_by_analogy": true}], "energy_above_that_mixture_meV_per_atom": 32}, "structure": {"cell": {"a": 11.497, "b": 4.798, "c": 15.9, "beta": 110.21}, "sites": [["Sr", "4i", 0.0432, 0, 0.3882], ["Sr", "4i", 0.1059, 0, 0.9228], ["Sr", "4i", 0.2598, 0, 0.2316], ["Zn", "4i", 0.3756, 0, 0.4607], ["Zn", "4i", 0.4105, 0, 0.9223], ["Zn", "4i", 0.4412, 0, 0.7711], ["In", "4i", 0.2494, 0, 0.6047]], "relaxed_in": "r²SCAN", "before_relaxation": {"source": "a guess, made by putting other elements into a known structure and scaling its cell", "space_group": "C2/m", "cell": {"a": 11.787, "b": 4.726, "c": 16.021, "beta": 110.63}, "sites": [["Sr", "4i", 0.035, 0, 0.389], ["Sr", "4i", 0.1042, 0, 0.921], ["Sr", "4i", 0.2587, 0, 0.235], ["Zn", "4i", 0.3592, 0, 0.46], ["Zn", "4i", 0.4053, 0, 0.9203], ["Zn", "4i", 0.4372, 0, 0.7616], ["In", "4i", 0.2537, 0, 0.599]]}}, "notes_on_the_results": {"notes": ["DFT reaches this structure both by itself and after a learned potential has taken the relaxation's first steps. No distortion of lower symmetry was looked for, except any that an order of spins or orbitals brings, so the crystal may be unstable against one.", "Another structure of this formula, one from Alexandria in space group Cmcm, lies 16 meV per atom below the crystal. That structure has a formation energy of −0.315 eV per atom and 28.4 Å³ per atom, and is listed with 14 atoms in its primitive cell. On its own mesh of k-points, that structure's gap is zero in r²SCAN.", "The magnetic order is undecided, since no order with opposed spins was tried. DFT often gives a metal weak moments that the real one lacks, so this one's may not be real."]}, "run_times": {"relaxation_and_ground_state": ["The learned potential PET-MAD, first guess at the structure, which DFT may not use (14 atoms): 15 s on 4 vCPUs (AMD EPYC).", "r²SCAN single point, 2 runs (14 atoms, 25 k-points, spin-polarised): 44 to 68 s each on 4 vCPUs (Intel Xeon).", "r²SCAN single point, 5 runs (14 atoms): from 9 s (108 k-points, light settings) to 76 s (288 k-points, spin-polarised) on 16 vCPUs, summing to 2.3 min.", "r²SCAN relaxation, 3 runs (14 atoms, spin-polarised): from 28 s (36 k-points, 5 steps) to 96 s (108 k-points, 8 steps) on 16 vCPUs (Intel Xeon), summing to 3.0 min.", "r²SCAN single point with band energies (14 atoms, 288 k-points, bands at 168 k-points, spin-polarised): 2.8 min on 16 vCPUs (Intel Xeon).", "Together these used 2.3 vCPU-hours."]}}